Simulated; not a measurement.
{"material": "amorphous Al₁O₀.₃₃N₀.₇₈ on monolayer MoS₂", "family": "amorphous insulators on monolayer channels", "design": {"channel": "MoS2", "host": "Al", "guest": null, "share": 0.3, "nitrogen": 0.7}, "what": "one periodic stack of amorphous Al₁O₀.₃₃N₀.₇₈ and monolayer MoS₂, with two interfaces", "formula": "Al72Mo12H8N58O25S24", "method": "A stack is periodic, with one perfect trigonal prismatic sheet of 12 formula units between the two faces of a film of the insulator. The film was melted and quenched alone by the learned potential PET-MAD, with every mass set to 25 u, and four hydrogens on each face, which extra anions balance (two H₂O in an oxide). Restraints kept it within 21 Å, the anions apart, and each hydrogen on an anion near its face. That potential, with D3's dispersion, laid the sheet on the film and set the stack's height. Then r²SCAN+rVV10 relaxed its atoms for up to about eight steps at Γ, and r²SCAN at one other k-point lined up the sheet and the film's middle by the potentials at their atoms. The insulator's edges are medians over 6 cells of the glass alone, which PET-MAD quenched and r²SCAN relaxed. They are from PBE0 with 1/ε∞ of exact exchange, in one snapshot of PET-MAD's zero-point and 300 K vibrations. The sheet is cut from the 2H crystal, as r²SCAN+rVV10 relaxes that. Its edges are the free sheet's in HSE06, each moved as spin–orbit coupling moves r²SCAN's. The code is our DFT code, but for the crystal, the spin–orbit shifts and the glass's ε∞, which are VASP's.", "check_against_measurements": {"summary": "This method failed its check, against 20 barriers for holes by photoemission on MoS₂ and WS₂ of one or more layers. A change of insulator was 1.31 eV off (root mean square), where 0.5 was allowed and predicting no change gives 1.28. The values were 1.0 eV off, and the worst, one each of TiO₂ and ZnO, 2.5 eV. Three changes of channel on silica were 0.95 eV off, against 0.57. Six conduction edges by internal photoemission were from 0.4 eV too low to 1.4 eV too high. These figures are from before hydrogen was tethered to the anions in the melt. The channel's gap, which the barrier for electrons subtracts, is unchecked, as are the density, the permittivity and the bonds.", "properties": {}}, "caveats": ["The barriers rest on the dipoles of the film's faces, which the potential and the assumed amount of hydrogen set, and the standard errors leave that out. The potential feels no long-range field, and nothing keeps a film unpolarised. So a stack's barriers are for the film's middle, between faces whose own can differ by 2 eV. An insulator that is grown on a sheet may meet it quite differently, and its screening of the sheet's gap isn't included.", "A stack has a gap if r²SCAN gives it over 0.3 eV at its one k-point. The others are averaged in, and the mean is unsound if they are the majority.", "By our own rule, a cell is partly crystallised if its cations' strongest Bragg peak is over half a perfect crystal's. Glassy ones have 0.15 to 0.4 of it, and some lie between.", "The hybrid's gaps of these glasses can miss those of real films by about 2 eV either way. Silica's is 9.9 eV against a measured 8.9 (Afanas'ev and Stesmans, 2000).", "The quick quench leaves defects in some films, such as molecules of water, or silicon with under four anions."], "this_stack": {"electron_barrier_ev": 1.493, "hole_barrier_ev": 0.782, "r2scan_gap_at_one_k_point_ev": 1.377}, "mean_of_all_stacks": {"electron_barrier_ev": 1.55, "hole_barrier_ev": 0.725, "percent_with_a_gap": 93.75}, "partly_crystallised": false, "strongest_bragg_peak_of_the_cations": 0.23, "closest_pair_across_without_hydrogen": {"atoms": "S–O", "angstrom": 2.76}, "hydrogens_on_no_anion": 0, "oxygens_with_two_or_more_hydrogens": 0, "quench_ps": 13.8, "structure_from_learned_potential": {"lattice_angstrom": [[11.0, 0.0, 0.0], [-5.5, 9.526, 0.0], [0.0, 0.0, 26.751]], "sites_fractional": [["Mo", 0.1564, 0.6575, 0.0561], ["S", 0.8243, 0.3248, 0.9981], ["S", 0.8231, 0.3253, 0.1146], ["Mo", 0.3232, 0.9911, 0.0557], ["S", 0.9903, 0.6576, 0.998], ["S", 0.9902, 0.6582, 0.1141], ["Mo", 0.1564, 0.1577, 0.0571], ["S", 0.8237, 0.8243, 0.9974], ["S", 0.8232, 0.8241, 0.1138], ["Mo", 0.3231, 0.4904, 0.0567], ["S", 0.9914, 0.1597, 0.9984], ["S", 0.9884, 0.1579, 0.1147], ["Mo", 0.4901, 0.8239, 0.0557], ["S", 0.1567, 0.4907, 0.9984], ["S", 0.1564, 0.4922, 0.1146], ["Mo", 0.4909, 0.3248, 0.0567], ["S", 0.1557, 0.9919, 0.9983], ["S", 0.1564, 0.99, 0.1143], ["Mo", 0.6575, 0.6575, 0.0555], ["S", 0.3236, 0.3223, 1.0], ["S", 0.3235, 0.3246, 0.1152], ["Mo", 0.8236, 0.9907, 0.0557], ["S", 0.4897, 0.6564, 0.9979], ["S", 0.4918, 0.6585, 0.114], ["Mo", 0.6567, 0.1583, 0.0563], ["S", 0.3229, 0.8239, 0.9976], ["S", 0.3241, 0.8252, 0.1139], ["Mo", 0.8238, 0.4915, 0.056], ["S", 0.4902, 0.1586, 0.9979], ["S", 0.4889, 0.1567, 0.1137], ["Mo", 0.9894, 0.8236, 0.0559], ["S", 0.6567, 0.4903, 0.9979], ["S", 0.6592, 0.4937, 0.1138], ["Mo", 0.9901, 0.3255, 0.0565], ["S", 0.6564, 0.9926, 0.9985], ["S", 0.6568, 0.9899, 0.1137], ["Al", 0.1308, 0.0646, 0.8274], ["Al", 0.3756, 0.5456, 0.7456], ["Al", 0.9728, 0.6831, 0.4451], ["Al", 0.3987, 0.6314, 0.419], ["N", 0.2085, 0.8092, 0.5855], ["Al", 0.7085, 0.7129, 0.7609], ["O", 0.5942, 0.5526, 0.5451], ["Al", 0.7489, 0.0455, 0.4375], ["N", 0.7736, 0.8369, 0.5262], ["N", 0.9546, 0.2125, 0.739], ["O", 0.9463, 0.3765, 0.8283], ["O", 0.7381, 0.1423, 0.5722], ["N", 0.7378, 0.7846, 0.3209], ["Al", 0.872, 0.54, 0.7367], ["Al", 0.1136, 0.2795, 0.42], ["Al", 0.2882, 0.8847, 0.8409], ["N", 0.6168, 0.1853, 0.8593], ["Al", 0.436, 0.2161, 0.4889], ["Al", 0.4542, 0.3114, 0.3629], ["Al", 0.304, 0.0439, 0.7389], ["N", 0.9322, 0.6358, 0.3165], ["Al", 0.9398, 0.9902, 0.5371], ["Al", 0.9251, 0.7939, 0.3346], ["Al", 0.9036, 0.3668, 0.4163], ["Al", 0.644, 0.844, 0.3717], ["Al", 0.4016, 0.4322, 0.4718], ["N", 0.2705, 0.8851, 0.7005], ["N", 0.2264, 0.398, 0.711], ["Al", 0.0384, 0.3795, 0.7014], ["N", 0.4803, 0.7544, 0.5634], ["O", 0.7913, 0.0651, 0.82], ["O", 0.1034, 0.9995, 0.5374], ["O", 0.2936, 0.3989, 0.9058], ["Al", 0.8947, 0.1725, 0.6081], ["Al", 0.1011, 0.3779, 0.5708], ["O", 0.5319, 0.6248, 0.4574], ["N", 0.9938, 0.995, 0.3281], ["N", 0.4455, 0.8633, 0.8562], ["Al", 0.5931, 0.9941, 0.2431], ["N", 0.012, 0.1685, 0.5613], ["Al", 0.1168, 0.5497, 0.8066], ["Al", 0.8306, 0.9735, 0.2993], ["O", 0.1989, 0.5896, 0.304], ["N", 0.254, 0.4563, 0.4437], ["Al", 0.2172, 0.6921, 0.7099], ["N", 0.4001, 0.7362, 0.7421], ["N", 0.0753, 0.2682, 0.2631], ["O", 0.2557, 0.6312, 0.651], ["N", 0.5562, 0.5467, 0.7348], ["Al", 0.632, 0.0279, 0.8661], ["Al", 0.2921, 0.485, 0.6493], ["O", 0.0257, 0.5456, 0.4308], ["N", 0.7804, 0.5905, 0.4618], ["Al", 0.2025, 0.4254, 0.3003], ["N", 0.6047, 0.9887, 0.3873], ["N", 0.8049, 0.5314, 0.6747], ["Al", 0.9549, 0.2222, 0.8092], ["Al", 0.6325, 0.725, 0.5729], ["N", 0.5983, 0.0121, 0.4825], ["O", 0.6349, 0.761, 0.8138], ["N", 0.113, 0.5175, 0.533], ["N", 0.4734, 0.3355, 0.4293], ["N", 0.6522, 0.2288, 0.6493], ["Al", 0.1151, 0.6944, 0.3059], ["Al", 0.7299, 0.508, 0.5298], ["N", 0.6429, 0.3133, 0.5014], ["Al", 0.3547, 0.7691, 0.6049], ["N", 0.2595, 0.033, 0.8682], ["N", 0.002, 0.8621, 0.6582], ["N", 0.1228, 0.2281, 0.8203], ["N", 0.3913, 0.5038, 0.2812], ["Al", 0.9821, 0.8784, 0.728], ["Al", 0.2065, 0.1838, 0.5718], ["O", 0.0763, 0.7464, 0.4996], ["O", 0.3799, 0.0179, 0.7937], ["N", 0.7188, 0.3736, 0.7658], ["N", 0.3286, 0.0212, 0.4774], ["N", 0.4559, 0.2133, 0.7173], ["Al", 0.4359, 0.4321, 0.5807], ["Al", 0.2028, 0.9132, 0.5291], ["Al", 0.1408, 0.1679, 0.3147], ["N", 0.548, 0.1049, 0.2943], ["O", 0.5338, 0.392, 0.625], ["N", 0.476, 0.6842, 0.3577], ["O", 0.4846, 0.9138, 0.6434], ["O", 0.1277, 0.1176, 0.4237], ["N", 0.8821, 0.7016, 0.7679], ["N", 0.2492, 0.37, 0.597], ["N", 0.5968, 0.4506, 0.3242], ["Al", 0.7595, 0.3181, 0.8242], ["N", 0.3549, 0.7536, 0.4532], ["N", 0.0269, 0.8403, 0.4041], ["N", 0.8086, 0.3484, 0.2673], ["N", 0.3017, 0.5413, 0.8121], ["Al", 0.6687, 0.4045, 0.436], ["Al", 0.0588, 0.6381, 0.5548], ["Al", 0.6159, 0.2365, 0.2391], ["Al", 0.7937, 0.047, 0.7222], ["N", 0.8713, 0.5552, 0.5772], ["Al", 0.5304, 0.3738, 0.7615], ["N", 0.7462, 0.34, 0.3821], ["Al", 0.671, 0.1695, 0.5185], ["Al", 0.4575, 0.9053, 0.7101], ["N", 0.4809, 0.8085, 0.2482], ["N", 0.3258, 0.1999, 0.3139], ["Al", 0.8755, 0.6788, 0.6306], ["Al", 0.5724, 0.6072, 0.3208], ["N", 0.9515, 0.8975, 0.8524], ["Al", 0.1818, 0.5739, 0.4717], ["O", 0.7009, 0.937, 0.8995], ["Al", 0.2098, 0.9981, 0.4225], ["N", 0.2951, 0.1079, 0.6151], ["Al", 0.7769, 0.4562, 0.3216], ["O", 0.8298, 0.1406, 0.3282], ["O", 0.7826, 0.0374, 0.2455], ["Al", 0.7234, 0.7342, 0.4682], ["O", 0.6188, 0.1167, 0.1982], ["N", 0.4257, 0.3198, 0.8186], ["Al", 0.8267, 0.8838, 0.6583], ["Al", 0.4645, 0.2198, 0.6464], ["N", 0.5289, 0.3314, 0.2217], ["N", 0.7295, 0.7163, 0.6281], ["Al", 0.4493, 0.7331, 0.8112], ["N", 0.7814, 0.8946, 0.423], ["N", 0.1246, 0.7151, 0.8323], ["Al", 0.1944, 0.9242, 0.6385], ["Al", 0.1337, 0.2203, 0.7468], ["Al", 0.2995, 0.3794, 0.8419], ["Al", 0.4923, 0.8276, 0.5043], ["Al", 0.6721, 0.1434, 0.3476], ["O", 0.154, 0.3106, 0.3537], ["Al", 0.9654, 0.9717, 0.4009], ["O", 0.626, 0.0524, 0.73], ["N", 0.1358, 0.0417, 0.7556], ["Al", 0.6309, 0.2221, 0.7189], ["Al", 0.6441, 0.0633, 0.6299], ["Al", 0.9854, 0.7558, 0.8242], ["Al", 0.6084, 0.5502, 0.6643], ["N", 0.0534, 0.5402, 0.7376], ["Al", 0.442, 0.9544, 0.4311], ["O", 0.4702, 0.5727, 0.6369], ["Al", 0.4459, 0.3688, 0.2707], ["Al", 0.8196, 0.4056, 0.6312], ["N", 0.8117, 0.8864, 0.729], ["Al", 0.3929, 0.679, 0.2947], ["Al", 0.7767, 0.9051, 0.8486], ["N", 0.3583, 0.3024, 0.524], ["O", 0.2295, 0.8679, 0.2979], ["N", 0.9721, 0.3565, 0.633], ["Al", 0.4423, 0.1698, 0.8411], ["N", 0.7897, 0.0305, 0.6508], ["Al", 0.8818, 0.2208, 0.2682], ["N", 0.9227, 0.2202, 0.4345], ["Al", 0.3611, 0.0354, 0.3154], ["O", 0.3531, 0.0169, 0.3831], ["H", 0.8643, 0.4276, 0.2422], ["H", 0.4909, 0.7584, 0.2177], ["H", 0.5108, 0.3371, 0.1851], ["H", 0.1012, 0.267, 0.2265], ["H", 0.3686, 0.4804, 0.9212], ["H", 0.2369, 0.0337, 0.9052], ["H", 0.9703, 0.905, 0.8903], ["H", 0.4347, 0.8142, 0.8899]]}, "structure_after_r2scan": {"lattice_angstrom": [[11.0, 0.0, 0.0], [-5.5, 9.526, 0.0], [0.0, 0.0, 26.751]], "sites_fractional": [["Mo", 0.0827, 0.6336, 0.0512], ["S", 0.7496, 0.2997, 0.993], ["S", 0.7493, 0.3018, 0.1096], ["Mo", 0.2494, 0.967, 0.0517], ["S", 0.9162, 0.6341, 0.9925], ["S", 0.9156, 0.6325, 0.1097], ["Mo", 0.0814, 0.133, 0.0531], ["S", 0.7503, 0.8007, 0.9929], ["S", 0.7483, 0.7995, 0.1097], ["Mo", 0.2489, 0.4659, 0.0519], ["S", 0.9166, 0.1336, 0.9936], ["S", 0.9135, 0.1331, 0.1107], ["Mo", 0.4154, 0.8005, 0.0512], ["S", 0.0828, 0.4661, 0.9931], ["S", 0.0825, 0.4673, 0.11], ["Mo", 0.4155, 0.3001, 0.0517], ["S", 0.0822, 0.9679, 0.9938], ["S", 0.0821, 0.9652, 0.1105], ["Mo", 0.5829, 0.6338, 0.0507], ["S", 0.2459, 0.2963, 0.9946], ["S", 0.2496, 0.3005, 0.1111], ["Mo", 0.7487, 0.9664, 0.0512], ["S", 0.4151, 0.6339, 0.9932], ["S", 0.4168, 0.6341, 0.1096], ["Mo", 0.583, 0.1337, 0.0518], ["S", 0.2489, 0.801, 0.9927], ["S", 0.2491, 0.7999, 0.1098], ["Mo", 0.7493, 0.4671, 0.0508], ["S", 0.4165, 0.1341, 0.9934], ["S", 0.4164, 0.1332, 0.11], ["Mo", 0.9154, 0.7995, 0.0517], ["S", 0.5813, 0.4658, 0.9924], ["S", 0.5838, 0.4691, 0.1088], ["Mo", 0.9158, 0.3003, 0.0517], ["S", 0.5823, 0.9679, 0.9932], ["S", 0.5816, 0.9652, 0.1094], ["Al", 0.148, 0.0713, 0.8294], ["Al", 0.3935, 0.5525, 0.747], ["Al", 0.99, 0.6881, 0.4458], ["Al", 0.4156, 0.637, 0.4201], ["N", 0.2253, 0.8148, 0.5865], ["Al", 0.7265, 0.7198, 0.7626], ["O", 0.6124, 0.5594, 0.546], ["Al", 0.7646, 0.0494, 0.4386], ["N", 0.7897, 0.8441, 0.5268], ["N", 0.9745, 0.2194, 0.7409], ["O", 0.9632, 0.3825, 0.8298], ["O", 0.755, 0.1464, 0.5733], ["N", 0.7518, 0.7875, 0.3213], ["Al", 0.8897, 0.5468, 0.7379], ["Al", 0.1298, 0.2844, 0.421], ["Al", 0.3047, 0.8898, 0.8427], ["N", 0.6337, 0.1925, 0.8612], ["Al", 0.4521, 0.221, 0.4898], ["Al", 0.4689, 0.313, 0.3634], ["Al", 0.3217, 0.0505, 0.7407], ["N", 0.9467, 0.6398, 0.3173], ["Al", 0.9566, 0.9961, 0.5381], ["Al", 0.9388, 0.7977, 0.3352], ["Al", 0.9198, 0.3717, 0.4167], ["Al", 0.6591, 0.8478, 0.3725], ["Al", 0.4185, 0.4372, 0.4723], ["N", 0.2887, 0.8918, 0.702], ["N", 0.2444, 0.4045, 0.7123], ["Al", 0.0566, 0.3857, 0.7027], ["N", 0.496, 0.7602, 0.5645], ["O", 0.8088, 0.0731, 0.8221], ["O", 0.1197, 0.0045, 0.5379], ["O", 0.3641, 0.43, 0.9055], ["Al", 0.9124, 0.1789, 0.6095], ["Al", 0.1184, 0.3835, 0.5721], ["O", 0.5492, 0.6288, 0.4574], ["N", 0.008, 0.9979, 0.3284], ["N", 0.4623, 0.8692, 0.8581], ["Al", 0.6066, 0.9978, 0.2429], ["N", 0.0296, 0.1738, 0.5628], ["Al", 0.1339, 0.556, 0.8078], ["Al", 0.845, 0.9763, 0.2992], ["O", 0.2124, 0.5922, 0.305], ["N", 0.2709, 0.4614, 0.4445], ["Al", 0.2353, 0.6988, 0.7113], ["N", 0.4171, 0.7431, 0.744], ["N", 0.0898, 0.2713, 0.2637], ["O", 0.2741, 0.638, 0.6524], ["N", 0.5737, 0.5534, 0.7362], ["Al", 0.6485, 0.0349, 0.8678], ["Al", 0.3107, 0.4919, 0.6502], ["O", 0.0427, 0.5501, 0.4311], ["N", 0.7972, 0.5957, 0.4623], ["Al", 0.217, 0.4285, 0.301], ["N", 0.6195, 0.992, 0.3883], ["N", 0.8209, 0.5374, 0.6759], ["Al", 0.9736, 0.2289, 0.8112], ["Al", 0.6495, 0.7316, 0.5742], ["N", 0.614, 0.0176, 0.4833], ["O", 0.6528, 0.7694, 0.8153], ["N", 0.1279, 0.5213, 0.5337], ["N", 0.4893, 0.3397, 0.4298], ["N", 0.6696, 0.2349, 0.65], ["Al", 0.1296, 0.6979, 0.3075], ["Al", 0.7471, 0.5142, 0.5308], ["N", 0.6601, 0.3188, 0.5023], ["Al", 0.3719, 0.7759, 0.6063], ["N", 0.2761, 0.038, 0.8701], ["N", 0.0197, 0.8678, 0.6602], ["N", 0.1422, 0.2365, 0.8232], ["N", 0.4057, 0.5075, 0.2824], ["Al", 0.0001, 0.8849, 0.7299], ["Al", 0.2239, 0.1908, 0.5726], ["O", 0.0937, 0.7511, 0.5003], ["O", 0.3966, 0.023, 0.7954], ["N", 0.7361, 0.3786, 0.7667], ["N", 0.3456, 0.0257, 0.4783], ["N", 0.4732, 0.2186, 0.718], ["Al", 0.4542, 0.4392, 0.5817], ["Al", 0.219, 0.9184, 0.5301], ["Al", 0.1553, 0.1711, 0.3157], ["N", 0.5639, 0.1095, 0.2949], ["O", 0.5516, 0.3979, 0.626], ["N", 0.4906, 0.6883, 0.3583], ["O", 0.5021, 0.9201, 0.645], ["O", 0.1438, 0.1223, 0.4237], ["N", 0.899, 0.7078, 0.7697], ["N", 0.2675, 0.3775, 0.5976], ["N", 0.6103, 0.4536, 0.3243], ["Al", 0.7761, 0.3232, 0.8253], ["N", 0.3711, 0.7589, 0.454], ["N", 0.0435, 0.8452, 0.4046], ["N", 0.8235, 0.3526, 0.2676], ["N", 0.3187, 0.5473, 0.8138], ["Al", 0.6844, 0.4094, 0.437], ["Al", 0.0757, 0.6433, 0.5559], ["Al", 0.631, 0.2405, 0.2393], ["Al", 0.813, 0.054, 0.7236], ["N", 0.8886, 0.5612, 0.5784], ["Al", 0.5484, 0.3793, 0.7621], ["N", 0.761, 0.3432, 0.3827], ["Al", 0.6873, 0.1746, 0.5201], ["Al", 0.4752, 0.9123, 0.7116], ["N", 0.4937, 0.8119, 0.2485], ["N", 0.3404, 0.2032, 0.3139], ["Al", 0.8928, 0.6854, 0.6317], ["Al", 0.5859, 0.6107, 0.3212], ["N", 0.9677, 0.9041, 0.8542], ["Al", 0.1985, 0.5787, 0.4726], ["O", 0.7189, 0.9466, 0.9018], ["Al", 0.2256, 0.0026, 0.4236], ["N", 0.3119, 0.1132, 0.6158], ["Al", 0.7909, 0.4602, 0.3224], ["O", 0.8437, 0.1428, 0.3285], ["O", 0.7957, 0.0409, 0.2459], ["Al", 0.7398, 0.739, 0.4691], ["O", 0.6296, 0.1196, 0.1979], ["N", 0.4411, 0.3214, 0.8182], ["Al", 0.846, 0.8902, 0.6599], ["Al", 0.4818, 0.2254, 0.6471], ["N", 0.5438, 0.3359, 0.2218], ["N", 0.7478, 0.7239, 0.6293], ["Al", 0.4667, 0.739, 0.8129], ["N", 0.7971, 0.8984, 0.4232], ["N", 0.1406, 0.7206, 0.8341], ["Al", 0.2114, 0.93, 0.64], ["Al", 0.1536, 0.2277, 0.7492], ["Al", 0.3245, 0.3883, 0.8426], ["Al", 0.5079, 0.8333, 0.5055], ["Al", 0.6869, 0.146, 0.3485], ["O", 0.1675, 0.3144, 0.3544], ["Al", 0.9807, 0.9758, 0.4013], ["O", 0.6448, 0.0594, 0.731], ["N", 0.1534, 0.0481, 0.7578], ["Al", 0.6483, 0.2282, 0.7195], ["Al", 0.6623, 0.0689, 0.6315], ["Al", 0.0015, 0.7614, 0.8263], ["Al", 0.6267, 0.5569, 0.6654], ["N", 0.0711, 0.5469, 0.7389], ["Al", 0.4588, 0.9602, 0.4321], ["O", 0.4885, 0.5787, 0.6376], ["Al", 0.4607, 0.3722, 0.2713], ["Al", 0.8365, 0.4118, 0.6323], ["N", 0.8303, 0.8934, 0.7305], ["Al", 0.4069, 0.6823, 0.2955], ["Al", 0.7939, 0.9128, 0.8508], ["N", 0.3755, 0.3088, 0.5247], ["O", 0.2461, 0.8705, 0.2991], ["N", 0.9895, 0.3628, 0.6344], ["Al", 0.4594, 0.1747, 0.8424], ["N", 0.8083, 0.037, 0.6524], ["Al", 0.896, 0.2241, 0.2687], ["N", 0.9384, 0.225, 0.4354], ["Al", 0.3764, 0.0396, 0.3159], ["O", 0.3704, 0.0243, 0.3839], ["H", 0.8803, 0.4325, 0.2429], ["H", 0.5035, 0.7612, 0.2182], ["H", 0.5074, 0.3178, 0.1863], ["H", 0.1167, 0.2723, 0.2271], ["H", 0.3339, 0.4926, 0.9179], ["H", 0.2534, 0.038, 0.907], ["H", 0.9882, 0.9123, 0.892], ["H", 0.4531, 0.8199, 0.8916]]}, "definitions": "The barrier for holes is the channel's valence edge less the insulator's, and that for electrons is the insulator's conduction edge less the channel's. By our own rule, the glass's valence edge passes over one filled level for every 20 anions, which in oxides usually puts it 0.2 to 0.7 eV under the highest, and with nitrogen can put it further. Its conduction edge passes over up to as many empty levels that are spread over fewer than ten atoms.", "run_times": ["r²SCAN and HSE06 on the channel in our DFT code, 2 runs (3 to 12 atoms): 8 to 30 s each on 16 vCPUs (AMD EPYC, Intel Xeon).", "melt, quench and vibrations of the glass with PET-MAD, 6 runs (135 atoms): 2,981 to 3,969 s each on 4 vCPUs (AMD EPYC).", "r²SCAN relaxation of the glass in our DFT code, 6 runs (135 atoms): 101 to 313 s each on 16 vCPUs (AMD EPYC, Intel Xeon).", "levels of the glass in our DFT code, once with HSE06 and twice with dielectric-dependent PBE0, 6 runs (135 atoms): 125 to 267 s each on 16 vCPUs (AMD EPYC).", "melt and quench of the film with PET-MAD, 16 runs (163 atoms): 945 to 3,179 s each on 4 vCPUs (AMD EPYC, Intel Xeon).", "relaxation of the sheet on the film with PET-MAD and D3, 16 runs (199 atoms): 350 to 1,351 s each on 4 vCPUs (AMD EPYC, Intel Xeon).", "r²SCAN+rVV10 relaxation of the stack in our DFT code, 16 runs (199 atoms): 61 to 206 s each on 16 vCPUs (AMD EPYC, Intel Xeon)."]}